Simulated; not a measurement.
{"formula": "MgPd6P", "space_group": "R-3", "property": "optical response and colour of a metal", "method": {"name": "r²SCAN", "program": "dft", "known_error": "In our tests on 21 metals, its reflectance near 633 nm missed the measured one by 4 percentage points in the median, but by 19 to 28 in copper, TiN and AuAl₂, and in an earlier test by 38 in VN."}, "notes": ["The spectrum is that of independent particles, without local fields or spin–orbit coupling. The free electrons' damping isn't calculated, but taken as 0.1 eV. The transitions between bands are smeared by 0.1 eV, and their lifetimes, which would smooth peaks and dips, are left out.", "A reflectance is a flat surface's at normal incidence, and the colour is that of its mirror reflection in daylight. They and ε are means over polarisations. The film is free-standing and has that mean ε, and the sunlight is AM1.5G. The sphere is far smaller than the wavelength, and a value for a range is a mean over photon energy.", "The lowest plasmon is taken as the first energy at which ε₁ rises through zero with an ε₂ under 2, or under 5 if that zero is sharp."], "structure": {"cell": {"a": 7.647, "c": 7.334}, "sites": [["Mg", "3a", 0, 0, 0], ["Pd", "18f", 0.0414, 0.2502, 0.6851], ["P", "3b", 0, 0, 0.5]], "relaxed_in": "r²SCAN", "starting_structure": "a calculated one from the Alexandria database"}, "values": {"unscreened_plasma_energy_of_free_electrons_eV": 5.03, "least_unscreened_plasma_energy_over_polarisations_eV": 4.92, "polarisation_of_plasmon_and_onset": "none, as they are those of the mean ε", "lowest_plasmon_eV": null, "interband_onset_eV": null, "reflectance_percent": {"450 nm": 47, "550 nm": 52, "633 nm": 57, "650 nm": 57}, "permittivity_at_633_nm": {"ε1": -4.8, "ε2": 16}, "interband_ε2": {"0.5 eV": 50, "0.75 eV": 25, "1 eV": 17, "1.25 eV": 19, "1.5 eV": 19, "2 eV": 15, "3 eV": 9.9, "5 eV": 5.4}, "plasmonic_quality_−ε1/ε2_at_633_nm": 0.3, "colour_CIELAB": {"L*": 77, "a*": 2, "b*": 6, "C*": 6}, "sunlight_absorbed_by_an_opaque_piece_percent": 40, "daylight_through_a_10_nm_film_percent": 32, "width_of_hyperbolic_range_eV": 0.0, "absorption_of_a_small_sphere_in_water_um2_per_um3": {"400 to 700 nm": 21, "700 to 1350 nm": 6.9}, "mean_interband_ε2_from_800_to_2500_nm": 23}, "ground_state": {"method": "r²SCAN", "program": "dft", "energy_above_hull_meV_per_atom": 82, "magnetic_order": "none"}, "notes_on_the_results": {"notes": ["The free electrons' plasma energy is 5.03 eV (4.9 across c and 5.3 along c). The mean ε₁ first rises through zero at 6.31 eV, but with an ε₂ of 4.0 that is too damped to count as a plasmon. With such a loss a zero counts only if its width is under a fifth of its energy, and this one's width is 5.29 eV. The mean ε has no plasmon up to 24 eV.", "The mean ε₂ of the transitions between bands is already over 1 at 0.3 eV, the lowest energy that is looked at, so no onset is given.", "At 633 nm, depending on the polarisation, it reflects 55% across c and 60% along c, a contrast of 5 points.", "The absorption of a small sphere of it in water has no strong, clear peak between 0.5 and 5 eV, but rises to 77 μm² per μm³ by 5 eV. The sphere's plasmon needs ε₁ near −3.5 and a small ε₂.", "From 5.56 eV to 6.07 eV, ε₁ is negative for one polarisation and positive for another, and that is the widest of several such stretches. But to count as hyperbolic it has to be larger in size than ε₂ in both, and no such range is 0.05 eV wide. Within that stretch it comes nearest at 5.85 eV, where ε is −0.37 + 4.3i across c and 0.43 + 5.1i along c."]}, "run_times": {"this_property": ["r²SCAN single point with independent-particle optics (8 atoms, 540 k-points, 131 bands, k·p interpolation between the k-points): 2.4 min on 4 vCPUs (Intel Xeon)."]}}